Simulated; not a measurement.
{"material": "amorphous SiO₂/largely crystalline HfO₂ with an oxide layer of In, at 3.6×10¹⁴ cations/cm²", "family": "thinner and thicker dipole layers between amorphous silica and largely crystalline hafnia", "design": {"dopant": "In", "codopant": null, "share": 50, "cations": 4}, "added_cations_1e14_per_cm2": {"In": 3.63}, "method": "Learned potentials made this structure. NEP89 quenched the two films, and PET-MAD relaxed them, and then, with every mass set to 25 u, melted the middle of the stack at 5000 K, held it at 3200 K for 4.5 ps, cooled it to 1400 K in 9 ps and then to 100 K, and relaxed it. r²SCAN at 500 eV (PAW, Γ point, dipole correction) then relaxed it for up to 12 steps, towards 0.12 eV/Å. Atoms tagged 0 stayed where the potentials put them, and those tagged 2 moved as one body. The undoped stacks' and crystalline oxides' values were calculated beforehand in the DFT code, with the same PAW files. A threshold shift is the vacuum step of a blank, which is the same stack with a layer of HfO₂, less this stack's. The blank's layer has as many cations as this one. What HSE06 adds to the blank is taken from a blank with eight. No cell was tested for whether bonds still join the silica to the hafnia.", "check_against_measurements": "At this dose the method failed its check. With La, Al and Y, mean shifts from the blank were 0.165 V off, where predicting no shift gives 0.166, though the three came out in the measured order. From the stack with no layer, which wasn't the check's zero, they were 0.05 V off. The measured values were interpolated or scaled from other doses, and the other elements and quantities are unchecked at this one. No measured shift was compared for In.", "limits": "There is no silicon channel, gate metal or fixed charge, and the layer was put at the interface by hand. The potentials have no explicit long-range electrostatics. PET-MAD's energies favour large dipoles more than r²SCAN's do, so it probably exaggerates differences between layers. The slab's free faces can set its gap. The melt's height is fixed by an assumed volume for each oxide, which the added thickness mostly repeats.", "note": "This is one small glass. Its step scatters from glass to glass by 0.6 to 1.2 V, depending on the layer, so only the mean of many is a prediction. A state's shares are as the DFT code divides it among the atoms, and another division would give other shares.", "zero_of_the_shifts": "The blank only adds HfO₂ to HfO₂, which should shift nothing, yet its vacuum step lies 0.21 ± 0.05 V from that of the stack with no layer, for an unknown cause. So the zero of these shifts is unsure by about that much, and those from the blank were mostly more negative than the measured ones. This layer's mean shift is negative from the blank and positive from the stack with no layer, so the calculation doesn't show which way it moves a threshold.", "threshold_shift_of_all_cells_V": {"mean": -0.152, "standard_error": 0.062, "cells": 127, "mean_from_the_stack_with_no_layer": 0.06}, "r2SCAN": {"vacuum_step_hafnia_less_silica_eV": -1.522, "slab_gap_eV": 3.6, "highest_filled_state_shares": {"Si": 0.0, "O": 0.95, "Hf": 0.04, "In": 0.0}, "lowest_empty_state_shares": {"Si": 0.03, "O": 0.55, "Hf": 0.07, "In": 0.35}, "threshold_shift_V": 0.188, "largest_force_left_eV_per_angstrom": 0.079, "dopants": {"In": {"effective_coordination_number": 4.68, "oxygen_bond_angstrom": 2.111, "share_of_its_oxygens_on_Si": 0.5, "share_of_its_oxygens_on_Hf": 0.69}}, "Si_O_Si_bridges": 42, "oxygens_on_one_Si": 12, "O_O_bonds": 0}, "structure_from_the_learned_potentials": {"cell_angstrom": [10.5, 10.5, 28.0], "elements": "Si O O Si Si O O O O Si O O O Si O Si O Si O O O O Si O Si Si Si Si O O Si O O O Si Si Si Si O O O O Si O O O Si O O O O O O O O Si O O O O O O O O O Si O Si O Si O Si O O O Hf O O Hf O Hf Hf Hf O O Hf Hf O Hf O O O Hf O Hf O O O O O Hf Hf O O Hf O Hf O O O O O O Hf Hf O O Hf O O O O O Hf O Hf O O O Hf O Hf O O O Hf Hf O O Hf O O O O O O In In O In O O O In", "tags": "0111101011101010110111000111001100110100100001010011111111011110001000012122112121212112222112111121222122111121111221221211222222122112121121211111111111", "positions_angstrom": [[6.169, 8.598, 8.568], [1.118, 10.148, 11.285], [9.747, 3.106, 9.946], [10.065, 9.962, 10.832], [6.764, 1.987, 15.422], [3.147, 6.063, 6.809], [3.168, 5.56, 10.975], [7.966, 6.501, 6.065], [5.607, 8.218, 10.029], [9.808, 9.461, 13.712], [7.478, 8.332, 17.018], [3.481, 0.656, 8.228], [7.609, 2.62, 16.758], [1.668, 5.991, 7.499], [8.944, 8.229, 14.237], [1.436, 3.488, 6.2], [3.374, 9.251, 12.257], [2.026, 2.952, 13.064], [7.749, 8.847, 8.759], [2.236, 4.499, 13.534], [4.924, 1.199, 10.263], [1.513, 7.514, 11.503], [9.06, 3.06, 6.545], [9.16, 4.525, 7.19], [2.323, 1.757, 8.416], [10.182, 3.866, 11.326], [4.614, 5.14, 11.575], [1.748, 6.228, 10.567], [2.502, 4.258, 5.187], [5.231, 5.897, 5.409], [8.777, 7.841, 9.464], [8.941, 4.138, 12.374], [0.892, 1.212, 8.938], [1.892, 6.64, 8.979], [6.459, 7.398, 11.172], [8.361, 3.992, 13.902], [6.396, 6.218, 6.553], [1.828, 8.964, 12.169], [6.425, 4.864, 7.49], [9.197, 1.808, 7.579], [9.635, 0.238, 14.63], [5.918, 7.503, 7.408], [6.14, 3.351, 6.913], [2.119, 2.193, 6.864], [5.834, 2.175, 7.983], [2.903, 2.759, 9.581], [3.899, 4.96, 5.836], [6.312, 7.983, 12.64], [10.445, 3.09, 5.605], [4.702, 3.563, 6.164], [0.952, 8.986, 13.65], [1.916, 2.072, 14.443], [0.513, 5.191, 10.867], [0.648, 2.886, 12.223], [5.87, 5.912, 11.007], [3.97, 2.406, 10.786], [4.933, 3.641, 11.101], [9.235, 0.595, 10.028], [7.493, 2.953, 6.03], [4.608, 5.361, 13.193], [8.027, 7.235, 10.757], [10.086, 8.644, 9.902], [7.545, 5.283, 14.436], [9.209, 6.753, 8.397], [0.376, 6.528, 6.578], [5.028, 0.92, 8.647], [9.551, 3.776, 15.051], [9.854, 1.72, 9.061], [5.696, 10.062, 8.147], [9.309, 6.097, 6.948], [1.32, 4.409, 7.56], [3.358, 5.487, 14.226], [7.339, 9.999, 20.996], [3.378, 9.905, 15.0], [2.085, 2.264, 22.761], [5.589, 3.635, 21.286], [9.238, 6.026, 18.783], [1.611, 6.597, 16.69], [3.841, 6.219, 22.389], [1.87, 8.652, 19.165], [2.088, 3.634, 21.288], [5.67, 9.488, 16.924], [9.088, 8.886, 21.288], [9.358, 0.917, 18.993], [5.591, 5.074, 22.812], [8.911, 4.698, 17.103], [0.38, 7.16, 18.386], [7.337, 7.474, 20.804], [0.341, 6.22, 22.389], [0.336, 7.472, 20.804], [9.088, 7.515, 22.762], [6.995, 5.53, 17.489], [3.594, 1.83, 18.746], [5.59, 10.324, 22.811], [2.35, 4.808, 17.447], [6.691, 0.134, 18.272], [5.315, 2.766, 15.516], [8.981, 3.441, 19.023], [2.086, 7.514, 22.764], [3.184, 2.884, 17.079], [2.088, 8.884, 21.29], [7.34, 6.22, 22.388], [3.833, 7.472, 20.805], [1.824, 0.888, 19.113], [0.339, 0.971, 22.386], [0.338, 9.998, 20.998], [0.332, 2.53, 18.693], [4.187, 5.523, 18.19], [4.228, 0.472, 17.457], [0.398, 4.082, 17.325], [0.335, 2.222, 20.802], [3.733, 8.353, 17.022], [6.369, 0.43, 15.511], [7.684, 7.194, 15.213], [7.583, 7.27, 18.638], [9.088, 10.324, 22.812], [3.832, 2.222, 20.803], [2.164, 8.367, 15.716], [0.34, 4.75, 20.999], [2.089, 10.323, 22.812], [2.144, 3.454, 19.206], [5.586, 2.265, 22.757], [1.914, 6.068, 19.071], [3.629, 7.345, 18.736], [2.091, 5.072, 22.813], [3.839, 0.971, 22.387], [9.086, 2.265, 22.758], [3.839, 4.749, 20.998], [5.586, 7.515, 22.76], [9.089, 3.636, 21.286], [9.263, 6.427, 16.303], [7.339, 0.972, 22.385], [3.838, 9.998, 20.998], [7.517, 2.575, 14.088], [3.665, 5.0, 15.724], [5.588, 8.886, 21.287], [7.496, 1.781, 18.723], [7.334, 2.224, 20.801], [5.565, 2.926, 18.897], [0.353, 10.136, 18.485], [9.09, 5.074, 22.812], [9.345, 8.623, 19.094], [7.34, 4.751, 20.996], [5.586, 8.171, 18.967], [5.818, 8.132, 15.289], [2.976, 7.085, 14.279], [3.637, 1.38, 15.588], [4.645, 8.59, 13.662], [3.178, 2.207, 12.199], [10.464, 1.924, 15.232], [0.464, 1.279, 17.089], [9.272, 9.748, 12.212], [0.593, 8.901, 16.922], [5.373, 4.231, 17.071]]}, "structure_after_r2SCAN": {"cell_angstrom": [10.5, 10.5, 28.0], "elements": "Si O O Si Si O O O O Si O O O Si O Si O Si O O O O Si O Si Si Si Si O O Si O O O Si Si Si Si O O O O Si O O O Si O O O O O O O O Si O O O O O O O O O Si O Si O Si O Si O O O Hf O O Hf O Hf Hf Hf O O Hf Hf O Hf O O O Hf O Hf O O O O O Hf Hf O O Hf O Hf O O O O O O Hf Hf O O Hf O O O O O Hf O Hf O O O Hf O Hf O O O Hf Hf O O Hf O O O O O O In In O In O O O In", "tags": "0111101011101010110111000111001100110100100001010011111111011110001000012122112121212112222112111121222122111121111221221211222222122112121121211111111111", "positions_angstrom": [[6.169, 8.598, 8.568], [1.136, 10.152, 11.286], [9.754, 3.13, 9.893], [10.096, 9.951, 10.802], [6.771, 1.792, 15.268], [3.147, 6.063, 6.809], [3.258, 5.632, 10.95], [7.966, 6.501, 6.065], [5.645, 8.177, 10.029], [9.813, 9.315, 13.657], [7.444, 8.13, 16.93], [3.481, 0.656, 8.228], [7.602, 2.395, 16.619], [1.668, 5.991, 7.499], [9.032, 8.037, 14.206], [1.436, 3.488, 6.2], [3.396, 9.178, 12.179], [2.042, 2.847, 12.988], [7.749, 8.847, 8.759], [2.263, 4.395, 13.426], [4.95, 1.174, 10.257], [1.47, 7.496, 11.47], [9.06, 3.06, 6.545], [9.16, 4.525, 7.19], [2.323, 1.757, 8.416], [10.23, 3.824, 11.284], [4.693, 5.124, 11.505], [1.794, 6.213, 10.559], [2.502, 4.258, 5.187], [5.231, 5.897, 5.409], [8.819, 7.874, 9.434], [8.987, 4.085, 12.329], [0.892, 1.212, 8.938], [1.892, 6.64, 8.979], [6.548, 7.37, 11.141], [8.388, 3.842, 13.832], [6.396, 6.218, 6.553], [1.843, 8.932, 12.125], [6.425, 4.864, 7.49], [9.197, 1.808, 7.579], [9.551, 0.11, 14.534], [5.918, 7.503, 7.408], [6.14, 3.351, 6.913], [2.119, 2.193, 6.864], [5.834, 2.175, 7.983], [2.916, 2.759, 9.57], [3.899, 4.96, 5.836], [6.396, 7.955, 12.608], [10.445, 3.09, 5.605], [4.702, 3.563, 6.164], [0.983, 8.926, 13.617], [1.915, 1.942, 14.344], [0.61, 5.127, 10.874], [0.673, 2.78, 12.135], [5.987, 5.871, 10.984], [4.001, 2.389, 10.75], [4.964, 3.632, 10.995], [9.25, 0.625, 10.077], [7.493, 2.953, 6.03], [4.688, 5.236, 13.131], [8.117, 7.254, 10.744], [10.138, 8.708, 9.774], [7.598, 5.113, 14.452], [9.209, 6.753, 8.397], [0.376, 6.528, 6.578], [5.028, 0.92, 8.647], [9.572, 3.602, 14.966], [9.854, 1.72, 9.061], [5.696, 10.062, 8.147], [9.309, 6.097, 6.948], [1.32, 4.409, 7.56], [3.406, 5.354, 14.117], [7.297, 9.691, 20.852], [3.445, 9.721, 14.908], [2.043, 1.956, 22.618], [5.547, 3.327, 21.143], [9.178, 5.726, 18.744], [1.619, 6.38, 16.5], [3.799, 5.911, 22.246], [1.817, 8.366, 19.015], [2.047, 3.326, 21.145], [5.619, 9.279, 16.791], [9.046, 8.577, 21.145], [9.33, 0.654, 18.809], [5.55, 4.766, 22.669], [8.872, 4.452, 17.031], [0.274, 6.873, 18.167], [7.295, 7.165, 20.661], [0.299, 5.912, 22.246], [0.294, 7.164, 20.661], [9.047, 7.207, 22.619], [6.96, 5.306, 17.365], [3.559, 1.593, 18.608], [5.549, 10.016, 22.668], [2.314, 4.579, 17.279], [6.633, -0.108, 18.157], [5.329, 2.582, 15.357], [8.942, 3.172, 18.874], [2.044, 7.206, 22.621], [3.196, 2.678, 16.935], [2.046, 8.576, 21.147], [7.299, 5.912, 22.245], [3.792, 7.164, 20.662], [1.806, 0.619, 18.979], [0.297, 0.663, 22.243], [0.297, 9.69, 20.855], [0.311, 2.267, 18.557], [4.138, 5.272, 18.08], [4.205, 0.267, 17.308], [0.366, 3.845, 17.202], [0.293, 1.914, 20.659], [3.721, 8.134, 16.908], [6.353, 0.238, 15.356], [7.713, 7.047, 15.167], [7.55, 7.015, 18.521], [9.047, 10.015, 22.669], [3.79, 1.914, 20.66], [2.169, 8.173, 15.588], [0.299, 4.441, 20.856], [2.048, 10.015, 22.669], [2.116, 3.184, 19.057], [5.544, 1.957, 22.614], [1.831, 5.807, 18.872], [3.568, 7.093, 18.599], [2.05, 4.764, 22.67], [3.797, 0.663, 22.244], [9.044, 1.957, 22.615], [3.797, 4.44, 20.855], [5.545, 7.207, 22.617], [9.047, 3.328, 21.143], [9.295, 6.276, 16.382], [7.298, 0.664, 22.242], [3.796, 9.69, 20.855], [7.536, 2.426, 13.955], [3.686, 4.822, 15.601], [5.546, 8.578, 21.144], [7.467, 1.523, 18.58], [7.292, 1.916, 20.658], [5.541, 2.681, 18.77], [0.34, 9.867, 18.345], [9.048, 4.766, 22.669], [9.316, 8.341, 18.945], [7.298, 4.443, 20.853], [5.542, 7.913, 18.86], [5.83, 7.91, 15.184], [3.014, 6.942, 14.146], [3.663, 1.211, 15.435], [4.679, 8.483, 13.564], [3.244, 2.146, 12.164], [10.474, 1.751, 15.135], [0.5, 1.049, 16.954], [9.298, 9.568, 12.145], [0.578, 8.69, 16.755], [5.338, 4.008, 16.947]]}, "run_times": ["melt and quench of 2 cells with the learned potential PET-MAD, 64 runs (154 atoms): 1,990 to 5,156 s each on 4 vCPUs (AMD EPYC, Intel Xeon).", "r²SCAN relaxation, 127 runs (154 atoms): 94 to 569 s each on 16 vCPUs (AMD EPYC, Intel Xeon).", "HSE06 single point, 4 runs (154 atoms): 332 to 412 s each on 16 vCPUs (AMD EPYC)."]}